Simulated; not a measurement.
{"formula": "MnNiSb", "space_group": "F-43m", "property": "magnetocrystalline anisotropy and orbital moments", "method": {"name": "r²SCAN with spin–orbit coupling, by second variation with a local stand-in for r²SCAN's exchange–correlation kernel in the spins' response", "program": "dft", "known_error": "We haven't tested its orbital moments against measurements."}, "notes": ["Orbital moments are means over a site's atoms, within atomic spheres, in second variation, and positive where parallel to the atom's spin.", "The finest k-mesh has 729 points, with 42 empty bands and a smearing of 0.1 eV.", "The remaining notes are on the crystal's structure and ground state.", "r²SCAN can give a metal moments that are too large, or that the real one lacks, and can choose the wrong order.", "r²SCAN's large moments on Mn made several metals' volumes over 5% too large in our tests."], "caution": "The crystal's structure or ground state is in some doubt; see the notes after the results.", "structure": {"cell": {"a": 5.89}, "sites": [["Mn", "4a", 0, 0, 0], ["Ni", "4c", 0.25, 0.25, 0.25], ["Sb", "4b", 0.5, 0.5, 0.5]], "relaxed_in": "r²SCAN", "starting_structure": "a measured one from the Crystallography Open Database"}, "values": {"anisotropy_constant_MJ_per_m3": null, "spin_magnetisation_T": 0.92, "orbital_moments_μB": {"spins along a": {"Mn": 0.017, "Ni": 0.008, "Sb": 0.002}}}, "measured": ["Measured: saturation magnetisation 0.842 T (C1_b half-Heusler).", "Measured: saturation magnetisation 0.84 T (cubic, 298 K)."], "ground_state": {"method": "r²SCAN", "program": "dft", "energy_above_hull_meV_per_atom": 0, "magnetic_order": "ferromagnetic"}, "notes_on_the_results": {"notes": ["Spin–orbit coupling is added to the collinear state by second variation. In r²SCAN the spin moments within atomic spheres are Mn 3.88, Ni 0.18, Sb −0.06 μB.", "The crystal and its order are cubic, so to second order in the coupling no direction is favoured. The fourth-order constant that is left isn't calculated. In a metal it is usually some hundredths of a MJ/m³, but can be much more where an atom has a large orbital moment.", "The remaining notes are on the crystal's structure and ground state.", "Learned potentials relaxed some other structures of this formula and put them higher, and DFT didn't calculate them, so one may still be lower."]}, "run_times": {"this_property": ["r²SCAN single point with force-theorem magnetic anisotropy (3 atoms, 9×9×9 k-mesh, spin-polarised): 16 s on 4 vCPUs (AMD EPYC)."]}}